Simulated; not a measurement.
{"material": "amorphous SiO₂/largely crystalline HfO₂ with an oxide layer of Pm", "family": "dipole layers between amorphous silica and largely crystalline hafnia", "design": {"dopant": "Pm", "codopant": null, "share": 50}, "added_cations_1e14_per_cm2": {"Pm": 7.26}, "method": "Learned potentials made this structure. NEP89 quenched the two films, and PET-MAD relaxed them, and then, with every mass set to 25 u, melted the middle of the stack at 5000 K, held it at 3200 K for 4.5 ps, cooled it to 1400 K in 9 ps and then to 100 K, and relaxed it. r²SCAN in our DFT code at 500 eV (PAW, Γ point, dipole correction) then relaxed it for up to 12 steps, towards 0.12 eV/Å. Atoms tagged 0 stayed where the potentials put them, and those tagged 2 moved as one body. The undoped stacks' and crystalline oxides' values were calculated beforehand in our DFT code, with the same PAW files. A threshold shift is the vacuum step of a blank, which is the same stack with a layer of HfO₂, less this stack's. The learned potential is poor for open 4f shells, so it melted La in place of Pm, and only the DFT relaxation tells the two apart. There Pm is trivalent, with its 4f electrons held in the core, so their levels are left out of the gap.", "check_against_measurements": {"summary": "This method missed its check against measured shifts twice. At first, against the stack with no layer, only three of La, Al, Y, Mg and Sc had the right sign, where four were asked. The blank was brought in after that, and Ti, Ta, Sr and three lanthanides were tried, the last with Y standing in for them in the melt. Differences between layers were then 0.32 V off (root mean square), where 0.25 was allowed and predicting no change gives 0.44. Against the blank, ten of the 11 shifts were too negative, and two of the three measured as positive weren't reproduced. The most negative shift was about twice the largest reported for it, and for the four new elements with negative measured shifts, differences were no better than predicting none. So the check supports a large change's direction, and not its size. Most measured doses are unknown, and two values are inferred from abstracts. The other elements, and the gap, thickness and energy, are unchecked.", "properties": {"threshold shift": {"bar": "missed, with differences between layers 0.32 V off, where 0.25 was allowed and predicting no change gives 0.44, and two of three measured positive shifts not reproduced", "least_change_taken_as_resolved": "0.75 V"}}}, "limits": "There is no silicon channel, gate metal or fixed charge, and the layer was put at the interface by hand. The potentials have no explicit long-range electrostatics. PET-MAD's energies favour large dipoles more than r²SCAN's do, so it probably exaggerates differences between layers. The slab's free faces can set its gap. The melt's height is fixed by an assumed volume for each oxide, which the added thickness mostly repeats.", "caution": "Some of these results are doubtful; see the notes after them.", "zero_of_the_shifts": "The blank only adds HfO₂ to HfO₂, which should shift nothing, yet its vacuum step lies 0.26 ± 0.05 V from that of the stack with no layer, for an unknown cause. So the zero of these shifts is unsure by about that much, and those from the blank were mostly more negative than the measured ones.", "cells": 127, "threshold_shift_V": {"mean": -0.532, "standard_error": 0.08}, "added_thickness_angstrom": {"mean": 2.658, "standard_error": 0.023}, "slab_gap_r2SCAN_plus_HSE06_opening_eV": {"mean": 4.826, "standard_error": 0.052}, "energy_per_cation_from_crystalline_oxide_eV": {"mean": -0.294, "standard_error": 0.029}, "single_cells_shifts_V": [-1.27, -1.15, -1.25, -0.84, -0.22, 0.59, -1.89, -0.19, -0.81, -1.6, -0.14, -0.47, -1.06, -1.08, -0.38, -0.96, -0.94, -1.47, 0.52, -1.28, 0.29, -1.64, 0.36, 0.01, -0.82, 0.46, -1.66, -1.18, -0.02, 1.29, -1.41, -1.56, -0.54, 1.25, -0.88, -0.5, -0.67, -0.15, -1.09, 0.06, 0.62, -0.09, -1.0, 0.75, 1.21, -0.83, 0.76, -0.68, -0.56, 0.09, -1.1, -0.16, 0.03, 0.17, 0.06, 0.79, -0.94, 0.91, -0.27, 1.36, -1.54, -0.34, -0.62, -1.28, -0.3, -1.18, -1.73, -0.58, 0.61, -1.05, 0.92, 1.82, -1.59, -0.01, -1.51, 0.13, -2.23, -0.61, -0.98, -1.91, 0.34, -0.15, -1.08, -0.6, -2.16, -0.81, -0.12, -1.1, -0.8, -0.16, -0.76, 0.49, 0.51, -0.37, -0.51, -0.78, -1.55, -1.66, -2.49, -1.07, 0.87, 1.05, -2.98, -0.38, 0.79, -0.33, 0.34, -1.48, -1.6, -1.41, -0.08, 0.31, -1.41, -1.3, -0.55, -0.39, -1.41, -0.58, -0.56, -0.83, -3.0, 0.31, -0.25, -0.66, -0.01, -0.22, 0.11], "report": "Means over 127 cells, each ± its standard error. Learned potentials melted, quenched and relaxed them, and r²SCAN relaxed their middles further.\nLeft out: 1 because the gap was under 0.2 eV.\nThreshold shift from the blank: −0.53 ± 0.08 V. Single cells scatter by 0.91 V, with quartiles of −1.12, −0.56 and +0.05 V.\nThat is a dipole of −0.19 ± 0.03 D for each added cation, counted positive where the hafnia's side is positive.\nFrom the stack with no layer, the shift would be −0.27 ± 0.08 V. The check against measurements didn't settle which zero is better.\nFormal ionic charges on the same atoms, with no electronic screening, would give −0.53 ± 0.36 V from the blank.\nIn 4 of the cells, HSE06 at fixed atoms moves the shift by −0.04 ± 0.01 V. That isn't included.\nNo measured shift was compared for Pm.\nPm: effective coordination number 5.4, with Pm–O bonds of 2.37 Å. Of its oxygens, 48% also bind Si and 57% Hf. Its depths have a standard deviation of 2.0 Å.\nAgainst the stack with no layer, Si–O–Si bridges change by −3.1 ± 0.2 a cell, and oxygens on just one Si by +6.3 ± 0.4. Against the blank, whose HfO₂ itself opens about two bridges, they change by −1.1 ± 0.2 and +2.2 ± 0.3.\nThickness added to the stack with no layer: +2.66 ± 0.02 Å. The melt was held 2.87 Å taller, by an assumed 39.6 Å³ for each added cation with its oxygen, so this thickness mostly repeats an input.\nGap of the whole slab: 4.83 ± 0.05 eV, against 5.09 in the blank. It is r²SCAN's mean of 3.85 eV, plus the 0.98 eV that HSE06 adds in 4 of the cells.\nIn r²SCAN the highest filled state lies 95% on O, with 26% in the two unmelted outer layers. In r²SCAN the lowest empty state lies 48% on O, 36% on Hf, 10% on Pm, 6% on Si, with 57% in the two unmelted outer layers. A state's shares are as our DFT code divides it among the atoms, and another division would give other shares.\nEnergy to take in a cation from Pm₂O₃ (space group 206, relaxed in r²SCAN in VASP): −0.29 ± 0.03 eV. It includes what the fast quench leaves in the glass.\nThe learned potential is poor for open 4f shells, so it melted La in place of Pm, and only the DFT relaxation tells the two apart. There Pm is trivalent, with its 4f electrons held in the core, so their levels are left out of the gap.\nr²SCAN's root mean square force on the melted atoms was 0.40 eV/Å before it relaxed them. The largest force left in a cell has a median of 0.11 eV/Å, and is at most 1.88.", "notes_on_the_results": {"known_limit": "Where our DFT code holds a lanthanide's 4f shell in the core, it uses pslibrary's PAW files with an added f projector. That projector was set by agreement with VASP, so a repeat in VASP isn't wholly independent. "}, "run_times": ["melt and quench of 2 cells with the learned potential PET-MAD, 64 runs (164 atoms): 2,072 to 5,028 s each on 4 vCPUs (AMD EPYC, Intel Xeon).", "r²SCAN relaxation in our DFT code, 128 runs (164 atoms): 156 to 1,005 s each on 16 vCPUs (AMD EPYC, Intel Xeon).", "HSE06 single point in our DFT code, 4 runs (164 atoms): 430 to 716 s each on 16 vCPUs (AMD EPYC, Intel Xeon)."]}